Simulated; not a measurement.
{"formula": "Ag3RhF7", "space_group": "Cm", "property": "relaxed structure and formation energy", "method": {"name": "r²SCAN", "program": "dft", "known_error": "On oxides and halides in our tests, it missed measured formation enthalpies by 0.07 eV per atom and volumes by 1% on average. Its competing phases and elements may have used any of our builds. Put on one zero, their energies agreed within 0.13 meV per atom in nine of ten, but about one magnetic run in fifty ended in another state."}, "notes": ["The hull is built from a list of measured and predicted phases of these elements, in the same method. Most of those were relaxed by a learned potential and then loosely by DFT, which in a few left the potential's cell as it was.", "In our tests the cohesive energies of 22 transition metals missed by 0.4 eV per atom on average, and a compound carries its elements' errors in proportion.", "The states at the Fermi level are averaged over about 0.1 eV.", "A label such as Ag1 counts that element's sites, in the structure's order.", "The formation energy is relative to fcc Ag, fcc Rh and F₂ molecules.", "Our list of phases has no other structure of this formula, so none was compared.", "Without a U, r²SCAN can turn an insulating oxide or halide with moments into a metal.", "r²SCAN can give a metal moments that are too large, or that the real one lacks, and can choose the wrong order."], "values": {"formation_energy_eV_per_atom": -1.461, "energy_above_hull_meV_per_atom": 21, "cohesive_energy_eV_per_atom": 3.3, "band_gap_eV": 0.0, "states_at_fermi_level_per_eV_per_atom": 0.57, "unenhanced_sommerfeld_coefficient_mJ_per_K2_per_mol_of_atoms": 1.35, "density_g_per_cm3": 6.06, "volume_Å3_per_atom": 13.95, "magnetic_order": "ferromagnetic", "kind_of_order_is_decided_in_this_method": true, "net_moment_μB_per_formula_unit": 1.0, "dimensions_of_bonding": 3, "is_polar": true, "nearest_neighbours_Å": {"Rh–F": 1.94, "Ag–F": 2.15}, "neighbours": {"Ag1": "7 F at 2.29 to 2.73 Å and 2 Ag at 3.20 Å", "Ag2": "7 F at 2.15 to 2.61 Å and 1 Ag at 3.20 Å", "Rh": "6 F (2 at 1.94, 1 at 1.95 and 3 at 1.97 Å) [RhF₆ octahedron, angles 84 to 97°]", "F1": "3 Ag (2 at 2.15 and 1 at 2.29 Å)", "F2": "1 Rh at 1.97 Å and 3 Ag (2 at 2.39 and 1 at 2.68 Å)", "F3, F4 and F5": "1 Rh at 1.94 to 1.97 Å and 3 Ag at 2.37 to 2.73 Å"}, "shortest_distances_of_other_pairs_Å": {"Ag–Rh": 3.51}, "lowest_mixture_of_other_formulas": [{"formula": "Ag2RhF6", "space_group": "P4_2/mnm", "share_of_atoms": 0.409, "formation_energy_eV_per_atom": -1.543, "structure_is_from": "OQMD"}, {"formula": "Ag3RhF6", "space_group": "P2_1/c", "share_of_atoms": 0.303, "formation_energy_eV_per_atom": -1.463, "structure_is_by_analogy": true}, {"formula": "Ag6RhF12", "space_group": "R-3", "share_of_atoms": 0.288, "formation_energy_eV_per_atom": -1.413, "structure_is_from": "Alexandria"}], "energy_above_that_mixture_meV_per_atom": 21}, "structure": {"cell": {"a": 8.089, "b": 7.435, "c": 6.03, "beta": 122.2}, "sites": [["Ag", "2a", 0, 0, 0], ["Ag", "4b", 0.0023, 0.2464, 0.4358], ["Rh", "2a", 0.5024, 0, 0.9455], ["F", "2a", 0.0114, 0, 0.6286], ["F", "2a", 0.3769, 0, 0.15], ["F", "2a", 0.6449, 0, 0.7664], ["F", "4b", 0.1605, 0.3022, 0.1797], ["F", "4b", 0.3457, 0.1937, 0.711]], "relaxed_in": "r²SCAN", "before_relaxation": {"source": "a calculated one from the Alexandria database", "space_group": "Cm", "cell": {"a": 8.275, "b": 7.587, "c": 6.3, "beta": 122.14}, "sites": [["Ag", "2a", 0, 0, 0], ["Ag", "4b", 0.002, 0.2563, 0.475], ["Rh", "2a", 0.5044, 0, 0.9869], ["F", "2a", 0.0109, 0, 0.6424], ["F", "2a", 0.3714, 0, 0.1765], ["F", "2a", 0.6531, 0, 0.8222], ["F", "4b", 0.1544, 0.3029, 0.218], ["F", "4b", 0.3537, 0.1918, 0.754]]}}, "notes_on_the_results": {"notes": ["DFT reaches this structure both by itself and after a learned potential has taken the relaxation's first steps. No distortion of lower symmetry was looked for, except any that an order of spins or orbitals brings, so the crystal may be unstable against one.", "Through its 7 F, each Ag shares edges with 6 Ag and 2 Rh, and corners with 2 Ag and 2 Rh. Through its 6 F, Rh shares edges with 6 Ag, and corners with 6 Ag.", "Its Fermi level lies about 0.2 eV below a gap of about 1.6 eV, with 1 hole between them for every 11 atoms."]}, "run_times": {"relaxation_and_ground_state": ["The learned potential PET-MAD, first guess at the structure, which DFT may not use (11 atoms): 15 s on 4 vCPUs (Intel Xeon).", "r²SCAN single point, 3 runs (11 atoms): from 18 s (180 k-points, light settings) to 24 s (60 k-points, spin-polarised) on 4 vCPUs (AMD EPYC), summing to 64 s.", "r²SCAN single point, 13 runs (spin-polarised): from 11 s (11 atoms, 180 k-points, light settings) to 62 s (22 atoms, 300 k-points) on 16 vCPUs, summing to 5.2 min.", "r²SCAN relaxation, 2 runs (11 atoms, spin-polarised): 22 s (100 k-points, 8 steps) and 53 s (252 k-points, 11 steps) on 16 vCPUs (AMD EPYC).", "r²SCAN single point with band energies, 2 runs (11 atoms, 600 k-points, spin-polarised): 33 s (bands at 5 k-points) and 53 s (bands at 398 k-points) on 16 vCPUs (AMD EPYC).", "Together these used 2.2 vCPU-hours."]}}